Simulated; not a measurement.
{"formula": "Ba2Au5Sb3", "space_group": "Ibam", "property": "band gap", "method": {"name": "HSE06, without phonons or spin–orbit coupling, but for the values that name the coupling", "program": "dft", "known_error": "In our tests HSE06 closed several narrow gaps, of up to 0.3 eV, and an optical one of 0.75 eV. A zero can also be false where the real crystal has a lower symmetry."}, "structure": {"cell": {"a": 11.024, "b": 13.402, "c": 6.919}, "sites": [["Ba", "8j", 0.2399, 0.1276, 0], ["Au", "4a", 0, 0, 0.25], ["Au", "8g", 0, 0.2587, 0.25], ["Au", "8j", 0.1364, 0.3824, 0], ["Sb", "4b", 0.5, 0, 0.25], ["Sb", "8j", 0.1219, 0.8687, 0]], "relaxed_in": "r²SCAN+rVV10", "starting_structure": "a calculated one from the Alexandria database"}, "values": {"band_gap_eV": 0.0, "band_gap_with_spin_orbit_eV": 0.0}, "ground_state": {"method": "r²SCAN+rVV10", "program": "dft", "energy_above_hull_meV_per_atom": 30, "band_gap_eV": 0.0, "band_gap_with_spin_orbit_eV": 0.0, "magnetic_order": "none"}, "notes_on_the_results": {"notes": ["When HSE06 is made self-consistent with spin–orbit coupling, there is still no gap."]}, "run_times": {"this_property": ["HSE06 single point with band energies (20 atoms, 32 k-points, bands at 8 k-points): 98 s on 32 vCPUs (Intel Xeon).", "r²SCAN+SOC single point with band energies (20 atoms, 72 k-points, with a search for the band edges over many further k-points): 57 s on 16 vCPUs (AMD EPYC).", "HSE06+SOC single point with band energies (20 atoms, 32 k-points, bands at 2 k-points): 29 min on 8 vCPUs (Intel Xeon).", "r²SCAN single point (20 atoms, 24 k-points): 35 s on 4 vCPUs (Intel Xeon).", "r²SCAN single point (20 atoms, 192 k-points): 14 s on 16 vCPUs (AMD EPYC).", "r²SCAN single point with band energies (20 atoms, 96 k-points, bands at 108 k-points): 28 s on 16 vCPUs (AMD EPYC).", "Together these used 5.2 vCPU-hours."]}}